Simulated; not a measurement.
{"formula": "NiRuZnGa", "space_group": "Pmmm", "property": "optical response and colour of a metal", "method": {"name": "r²SCAN", "program": "dft", "known_error": "In our tests on 21 metals, its reflectance near 633 nm missed the measured one by 4 percentage points in the median, but by 19 to 28 in copper, TiN and AuAl₂, and in an earlier test by 38 in VN."}, "notes": ["The spectrum is that of independent particles, without local fields or spin–orbit coupling. The free electrons' damping isn't calculated, but taken as 0.1 eV. The transitions between bands are smeared by 0.1 eV, and their lifetimes, which would smooth peaks and dips, are left out.", "A reflectance is a flat surface's at normal incidence, and the colour is that of its mirror reflection in daylight. They and ε are means over polarisations. The film is free-standing and has that mean ε, and the sunlight is AM1.5G. The sphere is far smaller than the wavelength, and a value for a range is a mean over photon energy.", "The lowest plasmon is taken as the first energy at which ε₁ rises through zero with an ε₂ under 2, or under 5 if that zero is sharp. The strongest peak of energy loss can lie far higher. Over 8 eV ε₁ often grazes zero, so the plasmon can be many eV wide, and another zero could have counted. Its energy hasn't been tested against measurement."], "values": {"unscreened_plasma_energy_of_free_electrons_eV": 5.0, "least_unscreened_plasma_energy_over_polarisations_eV": 4.08, "polarisation_of_plasmon_and_onset": "along b", "lowest_plasmon_eV": 19.34, "interband_onset_eV": null, "reflectance_percent": {"450 nm": 52, "550 nm": 52, "633 nm": 53, "650 nm": 54}, "permittivity_at_633_nm": {"ε1": 0.14, "ε2": 20}, "interband_ε2": {"0.5 eV": 25, "0.75 eV": 26, "1 eV": 23, "1.25 eV": 20, "1.5 eV": 21, "2 eV": 19, "3 eV": 11, "5 eV": 6.6}, "colour_CIELAB": {"L*": 78, "a*": -1, "b*": 0, "C*": 1}, "sunlight_absorbed_by_an_opaque_piece_percent": 43, "daylight_through_a_10_nm_film_percent": 23, "width_of_hyperbolic_range_eV": 0.0, "absorption_of_a_small_sphere_in_water_um2_per_um3": {"400 to 700 nm": 17, "700 to 1350 nm": 6.0}, "mean_interband_ε2_from_800_to_2500_nm": 23}, "structure": {"cell": {"a": 3.098, "b": 4.01, "c": 4.073}, "sites": [["Ni", "1a", 0, 0, 0], ["Ru", "1g", 0, 0.5, 0.5], ["Zn", "1f", 0.5, 0.5, 0], ["Ga", "1d", 0.5, 0, 0.5]], "relaxed_in": "r²SCAN", "starting_structure": "a calculated one from the Alexandria database"}, "ground_state": {"method": "r²SCAN", "program": "dft", "energy_above_hull_meV_per_atom": 8, "magnetic_order": "none"}, "notes_on_the_results": {"notes": ["The free electrons' plasma energy is 5.00 eV (4.1 along a, 5.7 along b and 5.1 along c). The plasmon is given for light polarised along b, where the crystal conducts best. That polarisation's ε₁ first rises through zero at 2.01 eV, but with an ε₂ of 16 that is too damped to count as a plasmon. The lowest zero that is sharp, or has little loss, is the plasmon at 19.34 eV.", "Up to 8 eV, the mean ε₂ of the transitions between bands has local peaks of 23 at 1.7 eV and 11 at 5.7 eV. For light polarised along b, the ε₂ of the transitions between bands is already over 1 at 0.3 eV, the lowest energy that is looked at, so no onset is given. A clear window, in which it stays under 1 just above the plasmon, is looked for only where the plasmon lies under 5 eV.", "At 633 nm, by axis, ε is 2.5 + 28i along a, −0.30 + 17i along b and −1.7 + 15i along c. Depending on the polarisation, it reflects 57% along a, 51% along b and 51% along c, a contrast of 6 points.", "Between 0.5 and 5 eV, a small sphere of it in water absorbs with its most prominent peak at 3.81 eV, where its cross-section for each volume is 51 μm² per μm³ and ε is −0.94 + 6.2i for the polarisation that absorbs most. The sphere's plasmon needs ε₁ near −3.5 and a small ε₂.", "From 0.72 eV to 2.04 eV, ε₁ is negative for one polarisation and positive for another, and that is the widest of several such stretches. But to count as hyperbolic it has to be larger in size than ε₂ in both, and no such range is 0.05 eV wide. Within that stretch it comes nearest at 1.36 eV, where ε is 8.9 + 23i along a, −6.6 + 17i along b and 2.9 + 21i along c."]}, "run_times": {"this_property": ["r²SCAN single point with independent-particle optics (4 atoms, 1,120 k-points, 560-point k-mesh for the optics, 58 bands, k·p interpolation between the k-points): 52 s on 4 vCPUs (AMD EPYC)."]}}